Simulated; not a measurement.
{"series": "on hydroxylated bixbyite In₂O₃(111), with 3.4 bridging OH per nm²: GaEt₃ loses one Et after another, the first as it arrives from the gas", "what_changes": "the number of ligands already lost", "about": "These values are gathered from the members' own records, and the series may have further members that aren't given here. A pair of members is compared in the methods that have both. The methods disagree on it if two put it in opposite orders, each by more than any stated margin, and it's otherwise too close to tell if one is within that margin. Signs are counted likewise. A percentage is null where the mean size is within the margin. Agreement between methods doesn't show that they're right.", "quantities": [{"quantity": "the reaction energy, in eV", "methods_and_checks": ["Plane-wave PAW DFT on slabs in the DFT code, with no zero-point terms. A learned potential proposed the structures, r²SCAN+rVV10 converged them, and any other method is a single point on those. This sort of step missed our check against measurements. Against 4 measured apparent activation energies, of silanes with silica's OH and of water with Al–CH₃, with zero-point terms added, r²SCAN+rVV10 was off by 0.27 eV on average (31% of their mean size), and too low in 2. On the same structures the error was 0.26 eV (30%) in HSE06-D3(BJ), 0.28 eV (33%) in rev-vdW-DF2, 0.48 eV (56%) in RPBE. Of 5 differences over 0.3 eV between those cases, r²SCAN+rVV10 had the right sign in 3, and was off by 0.45 eV (55%) on average. One reference was measured in supercritical CO₂, and one is our slope through two measured rates. No barrier of a metal precursor, or on a nitride, was checked. As a rough test of energies, one molecule's ligand exchanges in r²SCAN+rVV10 released this share of a whole cycle's measured heat, which includes the film's condensation: 72% for Al₂O₃. RPBE has no dispersion term, so can put a state that dispersion binds, as it does a large adsorbed molecule, far too high. The methods' agreement is therefore also counted without it."], "members": [{"member": "0", "r²SCAN+rVV10": -2.28, "HSE06-D3(BJ)": -2.36, "rev-vdW-DF2": -2.01, "RPBE": -1.19}, {"member": "1", "note": "Its own record lists a doubt.", "r²SCAN+rVV10": 0.45, "HSE06-D3(BJ)": 0.6, "rev-vdW-DF2": 0.25, "RPBE": -0.42}], "agreement": {"margin": 0.03, "all methods but RPBE": {"on_each_member's_sign": {"agree": 2, "disagree": 0}, "on_each_pair's_order": {"agree": 1, "disagree": 0}}, "all methods": {"on_each_member's_sign": {"agree": 1, "disagree": 1}, "on_each_pair's_order": {"agree": 1, "disagree": 0}}, "HSE06-D3(BJ) against r²SCAN+rVV10": {"on_each_member's_sign": {"agree": 2, "disagree": 0}, "on_each_pair's_order": {"agree": 1, "disagree": 0}, "mean_difference": 0.035, "mean_absolute_difference_as_percent_of_the_mean_size": 8.4, "mean_absolute_difference_in_changes_between_members_as_percent_of_their_mean_size": 8.4}, "rev-vdW-DF2 against r²SCAN+rVV10": {"on_each_member's_sign": {"agree": 2, "disagree": 0}, "on_each_pair's_order": {"agree": 1, "disagree": 0}, "mean_difference": 0.035, "mean_absolute_difference_as_percent_of_the_mean_size": 17.2, "mean_absolute_difference_in_changes_between_members_as_percent_of_their_mean_size": 17.2}, "RPBE against r²SCAN+rVV10": {"on_each_member's_sign": {"agree": 1, "disagree": 1}, "on_each_pair's_order": {"agree": 1, "disagree": 0}, "mean_difference": 0.11, "mean_absolute_difference_as_percent_of_the_mean_size": 71.8, "mean_absolute_difference_in_changes_between_members_as_percent_of_their_mean_size": 71.8}}}]}